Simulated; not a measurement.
{"formula": "NiGe", "space_group": "Pnma", "property": "dilute substitutional solute", "of": {"solute": "W"}, "method": {"name": "r²SCAN supercell, relaxed in a fixed cell and corrected for its strain", "program": "dft", "known_error": "In pure non-magnetic metals, plain r²SCAN missed 22 measured heats of solution by 0.13 eV on average and up to 0.5, 32 changes of volume by 0.6 Å³ and up to 3.8, with transition metals' the worst, and 18 bindings with a vacancy by 0.07 eV and up to 0.2, and all three heats at saturation were 0.3 to 0.7 eV too high; no compound was checked."}, "notes": ["One atom of W took the place of one of Ni or Ge in a supercell of 64 atoms that repeats every 10.5 Å, and the atoms were relaxed in the fixed cell. Each of two unlike sites was calculated.", "No site between the atoms was calculated. Each relaxation kept its starting symmetry, so a lower form with less would have been missed. Zero-point motion and the entropy of vibrations are left out."], "structure": {"cell": {"a": 5.317, "b": 3.443, "c": 5.807}, "sites": [["Ni", "4c", 0.0049, 0.25, 0.1924], ["Ge", "4c", 0.1906, 0.25, 0.5857]], "relaxed_in": "r²SCAN", "starting_structure": "a measured one from the Crystallography Open Database"}, "values": {"replaces": "Ni", "heat_of_solution_from_its_element_eV": 1.5, "chemical_potential_of_the_replaced_atom_for_that_heat_from_its_element_eV": -0.53, "heat_of_solution_at_saturation_eV": 1.5, "change_of_volume_Å3_per_solute_atom": 8.0}, "ground_state": {"method": "r²SCAN", "program": "dft", "energy_above_hull_meV_per_atom": 0, "magnetic_order": "none"}, "notes_on_the_results": {"notes": ["Its heat of solution on Ni is 1.50 eV, counted from bcc W (space group Im-3m). That is for the growth of the host that favours the solute most, with a chemical potential, counted from the element at 0 K, of −0.53 eV for Ni, in equilibrium with elemental Ge. It would be 2.70 eV on Ge, in the growth that favours each. None of the compounds of W that were calculated would form first in that growth, so the heat at saturation is the same. The higher that is, the less dissolves.", "Relaxing moves the nearest atoms: 6 Ge by up to 0.15 Å outwards; 2 Ni by 0.05 Å outwards on average. By the cell's stress and the host's bulk modulus, each atom of W would swell the crystal by 8.0 Å³, or 60% of a mean atom's volume. For the fixed cell's strain, 0.02 eV has been taken off its energy there. For so large a misfit, larger cells changed the heats by up to 0.2 eV in our tests. The W has next to no moment."]}, "run_times": {"this_property": ["Choice of a supercell: 3 s on 16 vCPUs (Intel Xeon).", "r²SCAN single point, 7 runs: from 8 s (8 atoms, 1,536 k-points) to 4.3 min (64 atoms, 192 k-points) on 16 vCPUs (AMD EPYC), summing to 13 min.", "r²SCAN relaxation in a fixed cell, 4 runs (64 atoms, 3×3×3 k-mesh): from 79 s (4 steps) to 2.1 min (6 steps) on 16 vCPUs (AMD EPYC), summing to 6.4 min.", "Together these used 5.3 vCPU-hours.", "Its runs, timed or not, include those on the perfect crystal, but not any shared ones behind its elements' energies and its competing phases."]}}